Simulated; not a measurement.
{"formula": "Rb2Co(SeO4)2·6H2O", "space_group": "P2_1/c", "property": "magnetic ordering temperature, exchange couplings and magnons", "method": {"name": "r²SCAN+U (U = 2.3 eV on Co) fit to collinear orders' energies, with a classical Monte Carlo", "program": "The DFT code and UppASD 6.0.2", "known_error": "On oxides and fluorides with a U it was mostly too low, and came within a quarter of the measured ordering temperature for 7 of 9 in our first test but only 1 of 11 in a second, where it gave 0.1 to 2 times the measured one, and it was far too high for a ferromagnetic iodide."}, "notes": ["These values belong to the calculated collinear order, which may well not be the real one, and another order would have others.", "The couplings are from the energies of collinear orders, with the relaxed crystal held. 13 runs were made, in cells of up to 124 atoms. The k-meshes have 6 to 12 points.", "The remaining notes are on the crystal's structure and ground state.", "In our tests on oxides, the gap in r²SCAN with a U missed measured ones by 0.5 eV on average, and was about as often too wide as too narrow.", "r²SCAN+U can choose the wrong magnetic order, or give one to a crystal that really has none."], "caution": "The crystal's structure or ground state is in some doubt; see the notes after the results.", "structure": {"cell": {"a": 6.372, "b": 12.54, "c": 9.337, "beta": 104.7}, "sites": [["Rb", "4e", 0.3377, 0.1583, 0.6345], ["Co", "2a", 0, 0, 0], ["H", "4e", 0.0105, 0.6852, 0.6472], ["H", "4e", 0.0765, 0.5952, 0.7673], ["H", "4e", 0.092, 0.1239, 0.2447], ["H", "4e", 0.3133, 0.0862, 0.2128], ["H", "4e", 0.3287, 0.6391, 0.5264], ["H", "4e", 0.333, 0.5593, 0.3981], ["Se", "4e", 0.2733, 0.636, 0.0935], ["O", "4e", 0.0195, 0.1108, 0.8311], ["O", "4e", 0.0414, 0.6787, 0.122], ["O", "4e", 0.1644, 0.1095, 0.1659], ["O", "4e", 0.2308, 0.5656, 0.9406], ["O", "4e", 0.2913, 0.5658, 0.4921], ["O", "4e", 0.4017, 0.5599, 0.2326], ["O", "4e", 0.4304, 0.739, 0.0845]], "relaxed_in": "r²SCAN+U (U = 2.3 eV on Co)", "starting_structure": "a measured one from the Crystallography Open Database"}, "values": {"curie_temperature_K": null}, "ground_state": {"method": "r²SCAN+U", "program": "dft", "energy_above_hull_meV_per_atom": 0, "magnetic_order": "ferromagnetic", "kind_of_order_is_decided_in_this_method": false}, "notes_on_the_results": {"notes": ["They are fitted to E = −Σ J e·e over pairs of unit vectors, so a positive J favours parallel spins. There are 4 couplings, out to 9.3 Å, which take in those of longer bonds. Of the couplings, 2 are too small to tell from none, and taken as none. The fit misses the energies by 0.00 meV per spin, where those energies span 0.02 meV per spin. The spins are Co 3.0 μB, by the orders' net moments.", "No coupling reaches 0.01 meV, so its spins are as good as free, and there are no values.", "The remaining notes are on the crystal's structure and ground state.", "The magnetic order is undecided, since the lowest states are too close to rank with confidence."]}, "run_times": {"this_property": ["r²SCAN+U single point, 13 runs (spin-polarised): from 14 s (62 atoms, 12 k-points) to 47 s (124 atoms, 10 k-points) on 16 vCPUs (AMD EPYC), summing to 6.7 min."]}}